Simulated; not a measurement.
{"formula": "LaCuOTe", "space_group": "P4/nmm", "property": "band gap under pressure", "method": {"name": "r²SCAN, from cells of slightly less and more volume with the shape and atoms relaxed, at 0 K", "program": "dft", "known_error": "In our tests of r²SCAN on nine mostly stiff crystals without moments, the gap's dE/d ln V was on average 1.0 eV from the measured one and its dE/dP 7 meV per GPa, though a soft crystal's error per GPa can be many times that."}, "notes": ["The slopes leave out spin–orbit coupling, which can change them.", "The remaining notes are on the crystal's structure and ground state.", "r²SCAN puts Cu's and Ag's filled d levels too high, so such a compound's gap is typically 0.6 to 1.1 eV too narrow, and can close.", "With spin–orbit coupling a gap in r²SCAN is usually too narrow, so it needn't be nearer the real one than the gap without."], "caution": "Some of these results are doubtful; see the notes after them.", "structure": {"origin_choice": 2, "cell": {"a": 4.178, "c": 9.376}, "sites": [["La", "2c", 0.25, 0.25, 0.3737], ["Cu", "2a", 0.75, 0.25, 0], ["O", "2b", 0.75, 0.25, 0.5], ["Te", "2c", 0.25, 0.25, 0.8266]], "relaxed_in": "r²SCAN", "starting_structure": "a calculated one from the Materials Project"}, "values": {"gap_slope_with_pressure_meV_per_GPa": null, "gap_slope_with_log_volume_eV": null, "least_direct_gap_slope_with_log_volume_eV": null, "hydrostatic_bulk_modulus_GPa": 70.5}, "ground_state": {"method": "r²SCAN", "program": "dft", "energy_above_hull_meV_per_atom": 9, "band_gap_eV": 1.48, "band_gap_with_spin_orbit_eV": 1.32, "magnetic_order": "none"}, "notes_on_the_results": {"notes": ["With 2% less and more volume (steps of 0.02 in ln V), and the shape and atoms relaxed, the pressure changes by +1.47 and −1.35 GPa, which is a bulk modulus of 70.5 GPa. Each 1% of volume changes a by 0.22% and c by 0.57%.", "The r²SCAN gap changes by −33 meV when squeezed and by +25 meV when stretched. Those make no single slope. The squeezed side alone gives a dE/d ln V of 1.66 eV and the stretched side 1.25, and neither counts as a result.", "The least direct gap changes by −33 meV when squeezed and by +25 meV when stretched. Those make no single slope. The squeezed side alone gives a dE/d ln V of 1.66 eV and the stretched side 1.25, and neither counts as a result.", "Its elastic constants didn't settle whether the structure is mechanically stable, and these results are for it with its symmetry kept."]}, "run_times": {"this_property": ["r²SCAN relaxation in a fixed cell, 5 runs (8 atoms, 256 k-points): from 12 s (1 step) to 21 s (3 steps) on 4 vCPUs, summing to 86 s.", "r²SCAN single point with band energies, 3 runs (8 atoms, 64 k-points): from 8 s to 10 s (both of those: bands at 30 k-points) on 4 vCPUs (AMD EPYC), summing to 27 s.", "Together these used 7.5 vCPU-minutes."]}}